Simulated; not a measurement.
{"formula": "Sr3Pd2Au9", "space_group": "Immm", "property": "orbital make-up of the electronic states", "method": {"name": "r²SCAN, with Löwdin's projections of the states", "program": "our DFT code", "known_error": "In our tests on 61 crystals, our DFT code and VASP agreed within 0.05 eV on a centre and 1 point on a share nine times in ten, but another choice of orbitals often changes a share by 10 to 60% of itself, and typically moves a centre by 0.1 eV, or by 0.3 for an early metal's d and 0.7 for a metal's p."}, "notes": ["Our DFT code projects the states on free atoms' orbitals, made orthogonal by Löwdin's method, and our own script averages over energy, so counts and shares are approximate.", "A shell's centre is the mean energy of the middle 80% of its filled states, over all its element's atoms, and its marks are the means around their 10% and 90% points. Its count includes its share of the bonds, so a formally empty shell has one too.", "Energies are from the Fermi level, and states are counted down to −12 eV. A shell may have gaps between its marks, so its centre is a mean and needn't be a level. Weight in a distant band can pull a mark far out, and the centre too.", "Densities of states are of both spins, and are converged to about 5%, except beside narrow peaks and in dips. Those at the Fermi level are averaged over about 0.1 eV, so beside a steep edge they take in its tail.", "The empty d shell of Sr is projected on for the shares, and not for the counts.", "The d shell of Sr is wide enough to take in part of the neighbours' states, so its weight at the Fermi level can be too high.", "These states are calculated without spin–orbit coupling, which would split Au 5d."], "caution": "Some of these results are doubtful; see the notes after them.", "values": {"filled_shells": {"Pd 4d": {"electrons_per_atom": 9.6, "centre_eV": -2.23, "lower_mark_eV": -4.7, "upper_mark_eV": -1.2}, "Au 5d": {"electrons_per_atom": 9.8, "centre_eV": -4.24, "lower_mark_eV": -5.6, "upper_mark_eV": -2.4}}, "states_at_the_fermi_level_per_eV_per_atom": 0.32, "mean_states_per_eV_per_atom_in_ranges_from_the_fermi_level": {"−1.5 to 0 eV": 0.46, "−0.3 to 0 eV": 0.36, "0 to 0.3 eV": 0.29, "0 to 1.5 eV": 0.34}, "shares_at_the_fermi_level_percent": {"Sr 4d": 21, "Au 5d": 16, "Pd 4d": 13, "the rest": 50}, "states_at_the_fermi_level_per_eV_per_atom_of_its_element": {"Sr 4d": 0.31, "Pd 4d": 0.29, "Au 5d": 0.082}}, "structure": {"cell": {"a": 4.528, "b": 10.098, "c": 13.288}, "sites": [["Sr", "2a", 0, 0, 0], ["Sr", "4i", 0, 0, 0.3058], ["Pd", "4h", 0, 0.1792, 0.5], ["Au", "2d", 0.5, 0, 0.5], ["Au", "8l", 0, 0.2779, 0.1213], ["Au", "8l", 0, 0.3649, 0.3359]], "relaxed_in": "r²SCAN", "starting_structure": "a calculated one from the Alexandria database"}, "ground_state": {"method": "r²SCAN", "program": "our DFT code", "energy_above_hull_meV_per_atom": 32, "magnetic_order": "none"}, "notes_on_the_results": {"notes": ["Within 1.5 eV of the Fermi level the density of states, per eV and atom and averaged over about 0.1 eV, is highest (1.09) at −1.40 eV. Within 1.5 eV of the Fermi level it is lowest (0.23) at +0.60 eV.", "The rest of the states lies in shells that aren't named, such as most elements' outer s, or in no orbital, as between the atoms. At the Fermi level it is so large that the named shells are a poor description. Most metals' empty p shells aren't projected on, so their neighbours' counts and shares take in part of that weight."]}, "run_times": {"this_property": ["Our DFT code, r²SCAN single point with density of states, 2 runs (14 atoms, 9×9×9 k-mesh, 16×16×16 k-mesh for the density of states): 2.2 to 2.5 min each on 16 vCPUs (AMD EPYC).", "Of these, the runs added for the analysis of the shells (methods run: r²SCAN) used 39 vCPU-minutes.", "Of these, the runs added for the analysis of the Fermi level (methods run: r²SCAN) used 35 vCPU-minutes.", "A calculation may also rest on runs that weren't added for it."]}}